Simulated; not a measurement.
{"formula": "NaCaAlF6", "space_group": "P321", "property": "band gap", "method": {"name": "HSE06, without phonons or spin–orbit coupling, but for the values that name the coupling", "program": "dft"}, "notes": ["HSE06's band edges were sought on its k-mesh, at points where the ground state's bands lie at or near their edges, and where its own levels pointed to a narrower gap. So a place that symmetry doesn't fix is usually taken from those bands, and is only rough.", "Coordinates of k are in the reciprocal axes of the conventional cell."], "structure": {"cell": {"a": 8.913, "c": 5.055}, "sites": [["Na", "3e", 0.2877, 0, 0], ["Ca", "3f", 0.6284, 0, 0.5], ["Al", "1b", 0, 0, 0.5], ["Al", "2d", "1/3", "2/3", -0.0004], ["F", "6g", 0.0852, 0.8913, 0.2992], ["F", "6g", 0.1428, 0.5542, 0.2076], ["F", "6g", 0.2248, 0.7492, 0.7919]], "relaxed_in": "r²SCAN", "starting_structure": "a measured one from the Crystallography Open Database"}, "values": {"band_gap_eV": 9.58, "gap_type": "indirect, but nearly direct", "valence_top_at": "near k = (0.4, 0.13, 0.21)", "conduction_bottom_at": "Γ", "least_direct_gap_eV": 9.6, "least_direct_gap_at": "Γ", "band_gap_with_spin_orbit_eV": 9.58}, "ground_state": {"method": "r²SCAN", "program": "dft", "energy_above_hull_meV_per_atom": 0, "band_gap_eV": 8.17, "magnetic_order": "none"}, "notes_on_the_results": {"notes": ["Spin–orbit coupling doesn't change the gap in r²SCAN on this structure, and so is taken not to change HSE06's."], "on_the_method": {"known_error": "In our tests on 19 halides to which it gave over 6 eV, HSE06 was 2 eV narrower than the measured gap on average."}}, "run_times": {"this_property": ["HSE06 single point with band energies (27 atoms, 18 k-points, bands at 3 k-points): 39 s on 16 vCPUs (AMD EPYC).", "r²SCAN+SOC single point with band energies (27 atoms, 36 k-points, with a search for the band edges over many further k-points): 66 s on 16 vCPUs (AMD EPYC).", "Together these used 28 vCPU-minutes.", "Of these, the runs added for a study of the band edges with spin–orbit coupling (methods run: r²SCAN+SOC) used 18 vCPU-minutes.", "A calculation may also rest on runs that weren't added for it."]}}